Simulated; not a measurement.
{"formula": "La3AgAl2", "space_group": "P4/mmm", "property": "orbital make-up of the electronic states", "method": {"name": "r²SCAN, with Löwdin's projections of the states", "program": "our DFT code", "known_error": "In our tests on 61 crystals, our DFT code and VASP agreed within 0.05 eV on a centre and 1 point on a share nine times in ten, but another choice of orbitals often changes a share by 10 to 60% of itself, and typically moves a centre by 0.1 eV, or by 0.3 for an early metal's d and 0.7 for a metal's p."}, "notes": ["Our DFT code projects the states on free atoms' orbitals, made orthogonal by Löwdin's method, and our own script averages over energy, so counts and shares are approximate.", "A shell's centre is the mean energy of the middle 80% of its filled states, over all its element's atoms, and its marks are the means around their 10% and 90% points. Its count includes its share of the bonds, so a formally empty shell has one too.", "Energies are from the Fermi level, and states are counted down to −12 eV, or −17 for La 5d and Al 3p. A shell may have gaps between its marks, so its centre is a mean and needn't be a level. Weight in a distant band can pull a mark far out, and the centre too.", "Densities of states are of both spins, and are converged to about 5%, except beside narrow peaks and in dips. Those at the Fermi level are averaged over about 0.1 eV, so beside a steep edge they take in its tail.", "The rest of the states lies in shells that aren't named, such as most elements' outer s, or in no orbital, as between the atoms. Most metals' empty p shells aren't projected on, so their neighbours' counts and shares take in part of that weight.", "The d shell of La is wide enough to take in part of the neighbours' states, so its weight in the filled states and at the Fermi level can be too high.", "The f shell of La is empty in the free atom, so its count is mixed in from other states, and its weight in the filled states and at the Fermi level depends much on the projection."], "structure": {"cell": {"a": 3.694, "c": 12.163}, "sites": [["La", "1a", 0, 0, 0], ["La", "2g", 0, 0, 0.3305], ["Ag", "1d", 0.5, 0.5, 0.5], ["Al", "2h", 0.5, 0.5, 0.1709]], "relaxed_in": "r²SCAN", "starting_structure": "a calculated one from the Alexandria database"}, "values": {"filled_shells": {"La 5d": {"electrons_per_atom": 2.3, "centre_eV": -1.67, "lower_mark_eV": -4.7, "upper_mark_eV": -0.2}, "La 4f": {"electrons_per_atom": 0.1, "centre_eV": -1.05, "lower_mark_eV": -4.0, "upper_mark_eV": -0.1}, "Ag 4d": {"electrons_per_atom": 9.8, "centre_eV": -4.94, "lower_mark_eV": -5.2, "upper_mark_eV": -4.6}, "Al 3p": {"electrons_per_atom": 1.9, "centre_eV": -1.35, "lower_mark_eV": -3.4, "upper_mark_eV": -0.3}}, "states_at_the_fermi_level_per_eV_per_atom": 0.56, "mean_states_per_eV_per_atom_in_ranges_from_the_fermi_level": {"−1.5 to 0 eV": 0.79, "−0.3 to 0 eV": 1.0, "0 to 0.3 eV": 0.49, "0 to 1.5 eV": 0.98}, "shares_at_the_fermi_level_percent": {"La 5d": 60, "Al 3p": 19, "La 4f": 7, "Ag 4d": 1, "the rest": 13}, "states_at_the_fermi_level_per_eV_per_atom_of_its_element": {"La 5d": 0.67, "La 4f": 0.081, "Ag 4d": 0.044, "Al 3p": 0.32}}, "ground_state": {"method": "r²SCAN", "program": "our DFT code", "energy_above_hull_meV_per_atom": 56, "magnetic_order": "none"}, "notes_on_the_results": {"notes": ["Within 1.5 eV of the Fermi level the density of states, per eV and atom and averaged over about 0.1 eV, is highest (1.59) at the upper end of that range. Within 1.5 eV of the Fermi level it is lowest (0.49) at +0.15 eV."]}, "run_times": {"this_property": ["Our DFT code, r²SCAN single point with density of states (6 atoms, 300 k-points, 1,944-point k-mesh for the density of states): 35 s on 4 vCPUs (AMD EPYC)."]}}